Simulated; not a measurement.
{"formula": "Ni4TiGeO8", "space_group": "F-43m", "property": "surface energy and band edges", "of": {"face": "(1 1 1)", "terminations": ["half a plane of Ni, with 4 O at 1.19 Å and Ti at 1.79 Å beneath it as cut", "half a plane of Ni, with 4 O at 1.19 Å and Ge at 1.80 Å beneath it as cut"]}, "method": {"name": "r²SCAN+U (U = 2.4 eV on Ni and 1.4 eV on Ti) on a slab, with HSE06 for the band edges that are marked so", "program": "dft", "known_error": "Magnets with a gap are untested, and on ten faces of other crystals ionisation energies were on average 0.8 eV too low in r²SCAN and 0.4 eV off in HSE06, and up to 1.7 and 1.1 too low. No slab in those tests had a U."}, "notes": ["The slab was started in the crystal's magnetic order, and no other was tried at the face.", "The band edges are the crystal's own, and leave out the face's states in the gap, which either side may hold.", "The moments are sizes, for each element's outermost atoms, however deep those lie. Each is within a sphere whose radius is about 0.4 of its atom's shortest bond, so a change in that bond at the face changes the value by that alone.", "The cut leaves half of one plane on each side, and a face that ends in a whole plane can have very different values.", "The cut breaks 30.2 Ni–O (2.05 to 2.08 Å) bonds per nm², for the two new faces together.", "The slab's two sides differ, so its energy and stress are their means, and any pair of numbers is in the order of the terminations.", "With a U, the d or f electrons at a face may have several states, and no other was sought.", "The slab is bare and stoichiometric. A learned potential (PET-OMat) chose its cut and starting positions, from which r²SCAN+U relaxed it, with its middle held. A reconstruction may have been missed.", "The remaining notes are on the crystal's structure and ground state.", "In our tests on oxides of divalent Mn or Ni, the gap in r²SCAN with a U was mostly too narrow, by up to 1.8 eV.", "r²SCAN+U can choose the wrong magnetic order, or give one to a crystal that really has none."], "caution": "Some of these results are doubtful; see the notes after them.", "values": {"mean_surface_energy_J_per_m2": 2.06, "ionisation_energy_eV": [5.02, 4.91], "electron_affinity_eV": [1.88, 1.78], "ionisation_energy_hse06_eV": [5.58, 5.46], "electron_affinity_hse06_eV": [1.4, 1.28], "filled_surface_states_above_valence_top_eV": 0.33, "empty_surface_states_below_conduction_bottom_eV": 1.91, "mean_tensile_surface_stress_averaged_over_directions_N_per_m": -1.1, "outer_atoms_move_out_from_slab_middle_A": [{"Ni": {"least": -0.61, "greatest": -0.43}}, {"Ni": -0.47}], "moment_within_spheres_of_topmost_atoms_μB": [{"Ni": 1.52}, {"Ni": 1.53}], "their_moment_within_spheres_in_the_crystal_μB": [{"Ni": 1.69}, {"Ni": 1.69}]}, "structure": {"cell": {"a": 8.298}, "sites": [["Ni", "16e", 0.6256, 0.6256, 0.6256], ["Ti", "4a", 0, 0, 0], ["Ge", "4c", 0.25, 0.25, 0.25], ["O", "16e", 0.3744, 0.3744, 0.3744], ["O", "16e", 0.8723, 0.8723, 0.8723]], "relaxed_in": "r²SCAN+U (U = 2.4 eV on Ni and 1.4 eV on Ti)", "starting_structure": "a calculated one from the Materials Project", "slab": {"atoms": 140, "thickness_A": 24.0, "surface_cell": {"a": 5.87, "b": 10.16, "gamma": 90.0}}}, "ground_state": {"method": "r²SCAN+U", "program": "dft", "energy_above_hull_meV_per_atom": 2, "magnetic_order": "antiferromagnetic"}, "notes_on_the_results": {"notes": ["Relaxing forms new Ni–O bonds of 1.94 Å in place of severed ones.", "It moves Ni atoms by up to 1.4 Å, so the values are of a face that has rearranged, and may no longer end as it was cut.", "The slab has a gap of at most 0.9 eV. That may be because its faces have states of their own or charge passes between them, but also because its d or f electrons have filled other orbitals than in the crystal, so all its values are doubtful."]}, "run_times": {"this_property": ["The learned potential PET-OMat, first guess at the structure, which DFT may not use (28 atoms): 9 s on 4 vCPUs (AMD EPYC).", "The learned potential PET-OMat, screening and relaxations of candidate slabs, 5 runs: from 10 s (at most 96 atoms) to 7.5 min (at most 191 atoms, 4 faces) on 16 vCPUs, summing to 17 min.", "r²SCAN+U single point, 21 runs (spin-polarised): from 30 s (56 atoms, 9 k-points, cell with vacuum) to 9.8 min (196 atoms, 4 k-points, cell with vacuum) on 16 vCPUs (AMD EPYC), summing to 81 min.", "r²SCAN+U single point (28 atoms, 48 k-points, spin-polarised): 95 s on 4 vCPUs (AMD EPYC).", "r²SCAN+U single point, 3 runs (spin-polarised, cell with vacuum): from 18 min (140 atoms, 60 k-points) to 34 min (196 atoms, 30 k-points) on 32 vCPUs (AMD EPYC), summing to 72 min.", "r²SCAN+U single point, 3 runs (28 atoms, spin-polarised): from 29 s (48 k-points) to 2.2 min (40 k-points) on 4 vCPUs, summing to 4.0 min.", "r²SCAN+U single point, 2 runs (56 atoms, spin-polarised, cell with vacuum): 38 s (25 k-points) and 99 s (16 k-points) on 16 vCPUs (AMD EPYC).", "r²SCAN+U relaxation in a fixed cell, 2 runs (56 atoms, 9 k-points, spin-polarised, cell with vacuum): 61 s (5 steps) and 94 s (6 steps) on 16 vCPUs (AMD EPYC).", "r²SCAN+U relaxation in a fixed cell, 6 runs (spin-polarised, cell with vacuum): from 2.0 min (84 atoms, 9 k-points, 5 steps) to 14 min (196 atoms, 4 k-points, 7 steps) on 16 vCPUs (AMD EPYC), summing to 40 min.", "r²SCAN+U single point with band energies, 4 runs (spin-polarised, cell with vacuum): from 3.6 min (84 atoms, 25 k-points, bands at 28 k-points) to 13 min (196 atoms, 4 k-points, bands at 14 k-points) on 16 vCPUs (AMD EPYC), summing to 34 min.", "r²SCAN+U single point with band energies (28 atoms, 32 k-points, bands at 1 k-point, spin-polarised): 25 s on 4 vCPUs (AMD EPYC).", "HSE06 single point with band energies (28 atoms, 32 k-points, bands at 2 k-points, spin-polarised): 1.8 min on 16 vCPUs (AMD EPYC).", "HSE06 single point, 4 runs (spin-polarised, cell with vacuum): from 3.9 min (56 atoms, 9 k-points) to 21 min (140 atoms, 4 k-points) on 16 vCPUs (AMD EPYC), summing to 40 min.", "Together these used 97 vCPU-hours.", "These runs were for 6 cuts of its faces together."]}}